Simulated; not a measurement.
{"formula": "Sr6Si5N2", "space_group": "Pmmn", "property": "electric field gradients and quadrupole couplings", "method": {"name": "r²SCAN", "program": "dft", "known_error": "In our tests on 74 crystals, 83 quadrupole couplings of various elements lay typically 10% from the measured ones, and within 25% four times in five, though small ones can be far off."}, "notes": ["The gradients are for atoms at rest. Vzz is the tensor's principal value of largest size. A coupling is the size of eQVzz/h, for the isotope's tabulated quadrupole moment Q (Stone, IAEA, INDC(NDS)-0833, 2021). A site's number counts its element's sites in the structure's order."], "caution": "Some of these results are doubtful; see the notes after them.", "structure": {"origin_choice": 2, "cell": {"a": 3.959, "b": 17.862, "c": 9.069}, "sites": [["Sr", "2a", 0.25, 0.25, 0.2506], ["Sr", "2b", 0.25, 0.75, 0.1495], ["Sr", "4e", 0.25, 0.0658, 0.8866], ["Sr", "4e", 0.25, 0.6107, 0.4655], ["Si", "2a", 0.25, 0.25, 0.5982], ["Si", "4e", 0.25, 0.058, 0.2575], ["Si", "4e", 0.25, 0.6172, 0.8491], ["N", "4e", 0.25, 0.1699, 0.7071]], "relaxed_in": "r²SCAN", "starting_structure": "a guess, made by putting other elements into another crystal's structure, and relaxing or resizing it with learned potentials"}, "values": {"sites": {"Sr1": {"Vzz_1e21_V_per_m2": 4.87, "asymmetry": 0.01, "isotope": "87Sr", "quadrupole_coupling_size_MHz": 35.9, "highest_NQR_line_MHz": 5.99}, "Sr2": {"Vzz_1e21_V_per_m2": 2.33, "asymmetry": 0.3, "isotope": "87Sr", "quadrupole_coupling_size_MHz": 17.2, "highest_NQR_line_MHz": 2.85}, "Sr3": {"Vzz_1e21_V_per_m2": -5.0, "asymmetry": 0.61, "isotope": "87Sr", "quadrupole_coupling_size_MHz": 36.9, "highest_NQR_line_MHz": 5.96}, "Sr4": {"Vzz_1e21_V_per_m2": 5.51, "asymmetry": 0.11, "isotope": "87Sr", "quadrupole_coupling_size_MHz": 40.6, "highest_NQR_line_MHz": 6.76}, "Si1": {"Vzz_1e21_V_per_m2": 6.4, "asymmetry": 0.42}, "Si2": {"Vzz_1e21_V_per_m2": -2.86, "asymmetry": 0.85}, "Si3": {"Vzz_1e21_V_per_m2": -2.98, "asymmetry": 0.63}, "N": {"Vzz_1e21_V_per_m2": 1.61, "asymmetry": 0.71, "Vzz_axis": "along a", "isotope": "14N", "quadrupole_coupling_size_MHz": 0.795, "highest_NQR_line_MHz": 0.737}}}, "ground_state": {"method": "r²SCAN", "program": "dft", "energy_above_hull_meV_per_atom": 47, "magnetic_order": "none"}, "notes_on_the_results": {"notes": ["By Löwdin's projections, N's p orbital along the axis of Vzz holds 1.41 electrons, and the two across it 1.45 each on average. These counts move charge from anions to cations, so they compare only between sites with like neighbours, and to about 0.03 electron. In our tests an imbalance of under 0.2 electron followed the gradient poorly.", "At Sr1, Sr2, Sr3, Sr4, Si1, Si2 and Si3, a coarser mesh of k-points may change the gradient by up to a quarter, or by 0.04 × 10²¹ V/m² where it is small.", "Where the asymmetry is near 1, Vzz's sign and axis say little."]}, "run_times": {"this_property": ["r²SCAN single point with electric field gradients, 2 runs (26 atoms): 16 s (96 k-points) and 18 s (144 k-points) on 16 vCPUs (AMD EPYC).", "r²SCAN single point (26 atoms, 144 k-points): 26 s on 16 vCPUs (AMD EPYC).", "Together these used 16 vCPU-minutes."]}}